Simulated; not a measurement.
{"series": "on several surfaces: H₂O dissociates at a bond to H", "what_changes": "the surface", "about": "These values are gathered from the members' own records, and the series may have further members that aren't given here. A pair of members is compared in the methods that have both. The methods disagree on it if two put it in opposite orders, each by more than any stated margin, and it's otherwise too close to tell if one is within that margin. Signs are counted likewise. A percentage is null where the mean size is within the margin. Agreement between methods doesn't show that they're right.", "quantities": [{"quantity": "the barrier from the lowest earlier minimum on the surface to the saddle, in eV"}, {"quantity": "the largest rise on the whole way from the reactants to the products, any desorption included, in eV"}, {"quantity": "the saddle's energy from the gas, in eV"}, {"quantity": "the adsorption energy, in eV", "methods_and_checks": [{"for": ["a free monolayer of MoS₂, with one top S in 16 missing", "a free monolayer of h-BN", "bare Si(100), with buckled dimers (p(2×2))", "bare amorphous InGaZnO₄", "bare anatase TiO₂(101)", "bare monoclinic HfO₂(-111)", "bare monoclinic ZrO₂(-111)", "bare wurtzite ZnO(10-10)", "bare α-Al₂O₃(0001)"], "about": "Plane-wave PAW DFT on slabs in VASP 6.6.1, with no zero-point terms. A learned potential proposed the structures, r²SCAN+rVV10 converged them, and any other method is a single point on those. This sort of step missed our check against measurements. Against 2 measured activation energies of water's and methanol's sticking on Si(001), with zero-point terms added, r²SCAN+rVV10 was off by 0.45 eV on average (123% of their mean size), and too low in each. On the same structures the error was 0.27 eV (74%) in HSE06-D3(BJ), 0.33 eV (92%) in rev-vdW-DF2, 0.15 eV (40%) in RPBE. An apparent activation energy of sticking is only a rough measure of the saddle's energy from the gas. No precursor was checked. These checks, and any counts of repeated searches, are from calculations in our DFT code, another code. On our DFT code's structures for 81 cases, VASP's barriers and energies differed from that code's by a mean 0.016 eV in r²SCAN+rVV10 (1.4% of their mean size), by 0.009 eV or less in HSE06-D3(BJ) and RPBE (under 1%), and by 0.031 eV in rev-vdW-DF2 (3%). In the 38 quickest of 64 cases that were repeated whole, r²SCAN+rVV10's values differed by a median 0.013 eV (1%). But three of those searches ended with another path or site, and had values up to fourfold, or 1.5 eV, apart. RPBE has no dispersion term, so can put a state that dispersion binds, as it does a large adsorbed molecule, far too high. The methods' agreement is therefore also counted without it."}, {"for": ["bare α-quartz SiO₂(0001), closed by siloxane bridges"], "about": "Plane-wave PAW DFT on slabs in VASP 6.6.1, with no zero-point terms. A learned potential proposed the structures, r²SCAN+rVV10 converged them, and any other method is a single point on those. This sort of step missed our check against measurements. Against 2 measured activation energies of water's and methanol's sticking on Si(001), with zero-point terms added, r²SCAN+rVV10 was off by 0.45 eV on average (123% of their mean size), and too low in each. On the same structures the error was 0.27 eV (74%) in HSE06-D3(BJ), 0.33 eV (92%) in rev-vdW-DF2, 0.15 eV (40%) in RPBE. An apparent activation energy of sticking is only a rough measure of the saddle's energy from the gas. No precursor was checked. These checks, and any counts of repeated searches, are from calculations in our DFT code, another code. On our DFT code's structures for 81 cases, VASP's barriers and energies differed from that code's by a mean 0.016 eV in r²SCAN+rVV10 (1.4% of their mean size), by 0.009 eV or less in HSE06-D3(BJ) and RPBE (under 1%), and by 0.031 eV in rev-vdW-DF2 (3%). In the 38 quickest of 64 cases that were repeated whole, r²SCAN+rVV10's values differed by a median 0.013 eV (1%). But three of those searches ended with another path or site, and had values up to fourfold, or 1.5 eV, apart. RPBE has no dispersion term, so can put a state that dispersion binds, as it does a large adsorbed molecule, far too high. The methods' agreement is therefore also counted without it. A value “on a cluster” is a hybrid's on the slab, corrected to the named method on a cluster that is cut from it, and so isn't independent of that hybrid's."}], "members": [{"member": "a free monolayer of MoS₂, with one top S in 16 missing", "note": "Its own record lists a doubt.", "r²SCAN+rVV10": -0.22, "HSE06-D3(BJ)": -0.21, "rev-vdW-DF2": -0.18, "RPBE": 0.09}, {"member": "a free monolayer of h-BN", "r²SCAN+rVV10": -0.15, "HSE06-D3(BJ)": -0.13, "rev-vdW-DF2": -0.14, "RPBE": 0.03}, {"member": "bare Si(100), with buckled dimers (p(2×2))", "note": "Its own record lists a doubt.", "r²SCAN+rVV10": -0.95, "HSE06-D3(BJ)": -0.89, "rev-vdW-DF2": -0.81, "RPBE": -0.45}, {"member": "bare amorphous InGaZnO₄", "note": "It lies at whichever site of one amorphous patch its own search chose, so a difference from another member can be that of their sites.", "r²SCAN+rVV10": -1.47, "HSE06-D3(BJ)": -1.37, "rev-vdW-DF2": -1.28, "RPBE": -0.87}, {"member": "bare anatase TiO₂(101)", "r²SCAN+rVV10": -1.05, "HSE06-D3(BJ)": -0.92, "rev-vdW-DF2": -0.92, "RPBE": -0.46}, {"member": "bare monoclinic HfO₂(-111)", "note": "Its own record lists a doubt.", "r²SCAN+rVV10": -1.49, "HSE06-D3(BJ)": -1.37, "rev-vdW-DF2": -1.31, "RPBE": -0.68}, {"member": "bare monoclinic ZrO₂(-111)", "r²SCAN+rVV10": -1.35, "HSE06-D3(BJ)": -1.27, "rev-vdW-DF2": -1.21, "RPBE": -0.61}, {"member": "bare wurtzite ZnO(10-10)", "note": "Its own record lists a doubt.", "r²SCAN+rVV10": -1.3, "HSE06-D3(BJ)": -1.21, "rev-vdW-DF2": -1.15, "RPBE": -0.73}, {"member": "bare α-Al₂O₃(0001)", "r²SCAN+rVV10": -1.45, "HSE06-D3(BJ)": -1.38, "rev-vdW-DF2": -1.29, "RPBE": -0.92}, {"member": "bare α-quartz SiO₂(0001), closed by siloxane bridges", "note": "Its own record lists a doubt.", "r²SCAN+rVV10": -0.21, "CCSD(T) on a cluster": -0.18, "HSE06-D3(BJ)": -0.18, "rev-vdW-DF2": -0.18, "RPBE": 0.02, "ωB97M-V on a cluster": -0.18}], "agreement": {"margin": 0.03, "all methods but RPBE and CCSD(T) on a cluster and ωB97M-V on a cluster": {"on_each_member's_sign": {"agree": 10, "disagree": 0}, "on_each_pair's_order": {"agree": 40, "disagree": 0, "too_close_to_tell": 5}}, "all methods": {"on_each_member's_sign": {"agree": 7, "disagree": 1, "too_close_to_tell": 2}, "on_each_pair's_order": {"agree": 36, "disagree": 4, "too_close_to_tell": 5}}, "HSE06-D3(BJ) against r²SCAN+rVV10": {"on_each_member's_sign": {"agree": 10, "disagree": 0}, "on_each_pair's_order": {"agree": 40, "disagree": 0, "too_close_to_tell": 5}, "mean_difference": 0.071, "mean_absolute_difference_as_percent_of_the_mean_size": 7.4, "mean_absolute_difference_in_changes_between_members_as_percent_of_their_mean_size": 7.8}, "rev-vdW-DF2 against r²SCAN+rVV10": {"on_each_member's_sign": {"agree": 10, "disagree": 0}, "on_each_pair's_order": {"agree": 41, "disagree": 0, "too_close_to_tell": 4}, "mean_difference": 0.117, "mean_absolute_difference_as_percent_of_the_mean_size": 12.1, "mean_absolute_difference_in_changes_between_members_as_percent_of_their_mean_size": 11.7}, "RPBE against r²SCAN+rVV10": {"on_each_member's_sign": {"agree": 7, "disagree": 1, "too_close_to_tell": 2}, "on_each_pair's_order": {"agree": 36, "disagree": 4, "too_close_to_tell": 5}, "mean_difference": 0.506, "mean_absolute_difference_as_percent_of_the_mean_size": 52.5, "mean_absolute_difference_in_changes_between_members_as_percent_of_their_mean_size": 38.6}}}, {"quantity": "the reaction energy, in eV", "methods_and_checks": [{"for": ["a free monolayer of MoS₂, with one top S in 16 missing", "a free monolayer of h-BN", "bare Si(100), with buckled dimers (p(2×2))", "bare amorphous InGaZnO₄", "bare anatase TiO₂(101)", "bare monoclinic HfO₂(-111)", "bare monoclinic ZrO₂(-111)", "bare wurtzite ZnO(10-10)", "bare α-Al₂O₃(0001)", "bare β-Si₃N₄(0001)"], "about": "Plane-wave PAW DFT on slabs in VASP 6.6.1, with no zero-point terms. A learned potential proposed the structures, r²SCAN+rVV10 converged them, and any other method is a single point on those. This sort of step missed our check against measurements. Against 2 measured activation energies of water's and methanol's sticking on Si(001), with zero-point terms added, r²SCAN+rVV10 was off by 0.45 eV on average (123% of their mean size), and too low in each. On the same structures the error was 0.27 eV (74%) in HSE06-D3(BJ), 0.33 eV (92%) in rev-vdW-DF2, 0.15 eV (40%) in RPBE. An apparent activation energy of sticking is only a rough measure of the saddle's energy from the gas. No precursor was checked. These checks, and any counts of repeated searches, are from calculations in our DFT code, another code. On our DFT code's structures for 81 cases, VASP's barriers and energies differed from that code's by a mean 0.016 eV in r²SCAN+rVV10 (1.4% of their mean size), by 0.009 eV or less in HSE06-D3(BJ) and RPBE (under 1%), and by 0.031 eV in rev-vdW-DF2 (3%). In the 38 quickest of 64 cases that were repeated whole, r²SCAN+rVV10's values differed by a median 0.013 eV (1%). But three of those searches ended with another path or site, and had values up to fourfold, or 1.5 eV, apart. RPBE has no dispersion term, so can put a state that dispersion binds, as it does a large adsorbed molecule, far too high. The methods' agreement is therefore also counted without it."}, {"for": ["bare α-quartz SiO₂(0001), closed by siloxane bridges"], "about": "Plane-wave PAW DFT on slabs in VASP 6.6.1, with no zero-point terms. A learned potential proposed the structures, r²SCAN+rVV10 converged them, and any other method is a single point on those. This sort of step missed our check against measurements. Against 2 measured activation energies of water's and methanol's sticking on Si(001), with zero-point terms added, r²SCAN+rVV10 was off by 0.45 eV on average (123% of their mean size), and too low in each. On the same structures the error was 0.27 eV (74%) in HSE06-D3(BJ), 0.33 eV (92%) in rev-vdW-DF2, 0.15 eV (40%) in RPBE. An apparent activation energy of sticking is only a rough measure of the saddle's energy from the gas. No precursor was checked. These checks, and any counts of repeated searches, are from calculations in our DFT code, another code. On our DFT code's structures for 81 cases, VASP's barriers and energies differed from that code's by a mean 0.016 eV in r²SCAN+rVV10 (1.4% of their mean size), by 0.009 eV or less in HSE06-D3(BJ) and RPBE (under 1%), and by 0.031 eV in rev-vdW-DF2 (3%). In the 38 quickest of 64 cases that were repeated whole, r²SCAN+rVV10's values differed by a median 0.013 eV (1%). But three of those searches ended with another path or site, and had values up to fourfold, or 1.5 eV, apart. RPBE has no dispersion term, so can put a state that dispersion binds, as it does a large adsorbed molecule, far too high. The methods' agreement is therefore also counted without it. A value “on a cluster” is a hybrid's on the slab, corrected to the named method on a cluster that is cut from it, and so isn't independent of that hybrid's."}], "members": [{"member": "a free monolayer of MoS₂, with one top S in 16 missing", "note": "Its value was withheld."}, {"member": "a free monolayer of h-BN", "r²SCAN+rVV10": 1.09, "HSE06-D3(BJ)": 1.15, "rev-vdW-DF2": 1.06, "RPBE": 1.43}, {"member": "bare Si(100), with buckled dimers (p(2×2))", "note": "Its own record lists a doubt.", "r²SCAN+rVV10": -2.73, "HSE06-D3(BJ)": -2.54, "rev-vdW-DF2": -2.42, "RPBE": -2.1}, {"member": "bare amorphous InGaZnO₄", "note": "It lies at whichever site of one amorphous patch its own search chose, so a difference from another member can be that of their sites.", "r²SCAN+rVV10": -1.68, "HSE06-D3(BJ)": -1.58, "rev-vdW-DF2": -1.47, "RPBE": -1.07}, {"member": "bare anatase TiO₂(101)", "r²SCAN+rVV10": -0.72, "HSE06-D3(BJ)": -0.66, "rev-vdW-DF2": -0.55, "RPBE": -0.07}, {"member": "bare monoclinic HfO₂(-111)", "note": "Its own record lists a doubt.", "r²SCAN+rVV10": -1.73, "HSE06-D3(BJ)": -1.54, "rev-vdW-DF2": -1.5, "RPBE": -0.83}, {"member": "bare monoclinic ZrO₂(-111)", "r²SCAN+rVV10": -1.65, "HSE06-D3(BJ)": -1.52, "rev-vdW-DF2": -1.45, "RPBE": -0.77}, {"member": "bare wurtzite ZnO(10-10)", "note": "Its own record lists a doubt.", "r²SCAN+rVV10": -1.32, "HSE06-D3(BJ)": -1.19, "rev-vdW-DF2": -1.15, "RPBE": -0.85}, {"member": "bare α-Al₂O₃(0001)", "r²SCAN+rVV10": -1.8, "HSE06-D3(BJ)": -1.72, "rev-vdW-DF2": -1.65, "RPBE": -1.35}, {"member": "bare α-quartz SiO₂(0001), closed by siloxane bridges", "note": "Its own record lists a doubt.", "r²SCAN+rVV10": -1.02, "HSE06-D3(BJ)": -0.92, "rev-vdW-DF2": -1.0, "RPBE": -0.79}, {"member": "bare β-Si₃N₄(0001)", "note": "Its own record lists a doubt.", "r²SCAN+rVV10": -4.17, "HSE06-D3(BJ)": -4.13, "rev-vdW-DF2": -3.85, "RPBE": -3.36}], "agreement": {"margin": 0.03, "all methods but RPBE": {"on_each_member's_sign": {"agree": 10, "disagree": 0}, "on_each_pair's_order": {"agree": 42, "disagree": 1, "too_close_to_tell": 2}}, "all methods": {"on_each_member's_sign": {"agree": 10, "disagree": 0}, "on_each_pair's_order": {"agree": 39, "disagree": 2, "too_close_to_tell": 4}}, "HSE06-D3(BJ) against r²SCAN+rVV10": {"on_each_member's_sign": {"agree": 10, "disagree": 0}, "on_each_pair's_order": {"agree": 42, "disagree": 1, "too_close_to_tell": 2}, "mean_difference": 0.108, "mean_absolute_difference_as_percent_of_the_mean_size": 6.0, "mean_absolute_difference_in_changes_between_members_as_percent_of_their_mean_size": 4.1}, "rev-vdW-DF2 against r²SCAN+rVV10": {"on_each_member's_sign": {"agree": 10, "disagree": 0}, "on_each_pair's_order": {"agree": 43, "disagree": 0, "too_close_to_tell": 2}, "mean_difference": 0.175, "mean_absolute_difference_as_percent_of_the_mean_size": 10.1, "mean_absolute_difference_in_changes_between_members_as_percent_of_their_mean_size": 8.6}, "RPBE against r²SCAN+rVV10": {"on_each_member's_sign": {"agree": 10, "disagree": 0}, "on_each_pair's_order": {"agree": 40, "disagree": 2, "too_close_to_tell": 3}, "mean_difference": 0.597, "mean_absolute_difference_as_percent_of_the_mean_size": 33.3, "mean_absolute_difference_in_changes_between_members_as_percent_of_their_mean_size": 18.3}}}]}